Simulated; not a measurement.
{"formula": "ZnSe", "space_group": "P6_3mc", "property": "Seebeck coefficient against doping and temperature", "of": {"carriers": "holes"}, "method": {"name": "Boltzmann equation at a constant relaxation time, on HSE06's bands with spin–orbit coupling, as our own script fitted them to its levels and r²SCAN's", "program": "The DFT code and BoltzTraP2 26.3.1", "known_error": "In our only tests with gaps over 1 eV in r²SCAN, on three oxides and TiCoSb, whose gaps reach 2.2 eV, it fell short of all 14 measured coefficients, typically by a third. Our checks add no k-points between the lines that a note describes, so a value can occasionally be off by several times what they show, above all where many bands cross near an edge, as in a supercell."}, "notes": ["Each mass is that of one parabolic band with as many holes and the same conductivity or Seebeck coefficient.", "The values without an axis are for grains of all orientations side by side.", "While one sign of carrier conducts, the coefficient depends on how the relaxation time changes with energy, and not on its length. The second set of values has scattering in proportion to the density of states, which in doped crystals missed measurements by more, nearly always falling short, and sometimes had the wrong sign.", "The highest power factor is sought among the dopings of 10¹⁷ to 10²¹ per cm³ that give the coefficient the carriers' own sign, and leave the Fermi level within 0.5 eV of the gap.", "Doping only moves the Fermi level in the static crystal's bands, which is crude at 10²¹ per cm³. Phonon drag and polarons are left out, and whether the crystal can be so doped or so heated isn't calculated.", "The remaining notes are on the crystal's structure and ground state.", "A crystal with this formula and space group has been made, but this one began from another, predicted structure, and needn't have the same arrangement of atoms.", "The gap in r²SCAN is typically 20 to 30% too narrow, by our tests."], "values": {"net_doping_per_cm3": [1e+18, 1e+19, 1e+20, 1e+21], "seebeck_coefficient_microvolt_per_K": {"300 K": [500, 306, 130, 33], "600 K": [592, 394, 204, 68], "900 K": [648, 450, 257, 104]}, "seebeck_coefficient_with_scattering_by_density_of_states_microvolt_per_K": {"300 K": [432, 244, 92, 7], "600 K": [533, 337, 153, 22], "900 K": [586, 388, 196, 44]}, "seebeck_coefficient_by_axis_microvolt_per_K": {"a": {"300 K": [493, 300, 128, 36], "600 K": [591, 394, 205, 74], "900 K": [651, 453, 261, 112]}, "c": {"300 K": [515, 318, 133, 26], "600 K": [594, 396, 203, 56], "900 K": [642, 443, 248, 85]}}, "conductivity_over_relaxation_time_1e18_per_ohm_m_s": {"300 K": [0.035, 0.35, 3.5, 26], "600 K": [0.033, 0.33, 3.3, 26], "900 K": [0.031, 0.31, 3.0, 25]}, "conductivity_over_relaxation_time_by_axis_1e18_per_ohm_m_s": {"a": {"300 K": [0.036, 0.36, 3.4, 27], "600 K": [0.033, 0.33, 3.2, 26], "900 K": [0.031, 0.31, 3.0, 26]}, "c": {"300 K": [0.033, 0.34, 3.6, 25], "600 K": [0.034, 0.34, 3.3, 24], "900 K": [0.031, 0.31, 3.0, 23]}}, "fermi_level_below_the_valence_band_top_eV": {"300 K": [-0.08, -0.02, 0.07, 0.31], "600 K": [-0.22, -0.1, 0.04, 0.29], "900 K": [-0.39, -0.21, -0.01, 0.27]}, "conductivity_mass_in_electron_masses": {"300 K": [0.8, 0.8, 0.81, 1.1], "600 K": [0.84, 0.85, 0.86, 1.1], "900 K": [0.91, 0.92, 0.94, 1.1]}, "seebeck_mass_in_electron_masses": {"300 K": [1.1, 1.1, 1.1, 1.1], "600 K": [1.1, 1.1, 1.1, 1.2], "900 K": [1.1, 1.1, 1.1, 1.3]}, "highest_power_factor_over_relaxation_time_1e10_W_per_m_K2_s": {"300 K": 5.9, "600 K": 15, "900 K": 27}, "doping_at_that_power_factor_per_cm3": {"300 K": 9e+19, "600 K": 2e+20, "900 K": 6e+20}, "seebeck_coefficient_at_that_power_factor_microvolt_per_K": {"300 K": 138, "600 K": 145, "900 K": 130}, "gap_of_these_bands_eV": 2.31}, "structure": {"cell": {"a": 4.004, "c": 13.112}, "sites": [["Zn", "2a", 0, 0, 0], ["Zn", "2b", "1/3", "2/3", 0.2498], ["Se", "2a", 0, 0, 0.187], ["Se", "2b", "1/3", "2/3", 0.4374]], "relaxed_in": "r²SCAN", "starting_structure": "a calculated one from the Alexandria database"}, "ground_state": {"method": "r²SCAN", "program": "dft", "energy_above_hull_meV_per_atom": 0, "magnetic_order": "none"}, "notes_on_the_results": {"notes": ["The bands are r²SCAN's, corrected by a fit to HSE06's own levels at 38 k-points. Near the edges the fit misses a point that is left out of it by about 2 meV, on average.", "The bands have a gap of 2.31 eV, against a gap of 1.77 eV in r²SCAN with spin–orbit coupling.", "The sums count the calculated bands' states within 1.2 eV of the band edges, with BoltzTraP2's limit on the Fermi function's argument (fd._FD_XMAX) set to 60. For the second set, our script finds the mean squared velocity at each energy in bins of 0.005 meV, on up to eight randomly shifted k-meshes.", "BoltzTraP2 interpolated the bands from 105 k-points that symmetry leaves distinct, and misses further points near the edges by about 1 meV. The crystal's lattice planes lie up to 13.1 Å apart, so each k-point near a band edge was put on a line of 12 across the zone, at right angles to those planes. As a check, the sums were repeated with lines of half as many, and with a Fourier series that is smoother from one line to the next, each time with other random shifts. That changes the given tables of Seebeck coefficients and conductivities by 4% or less, with a coefficient's size taken as at least 86 μV/K and at most 500."]}, "run_times": {"this_property": ["r²SCAN+SOC single point with band energies, 2 runs (8 atoms, 72 k-points): 10 s (bands at 37 k-points) and 14 s (bands at 24 k-points) on 16 vCPUs.", "r²SCAN+SOC single point with band energies, 2 runs (8 atoms, 72 k-points): 55 s (bands at 16 k-points) and 55 s (bands at 8 k-points) on 4 vCPUs (Intel Xeon).", "Gaussian-process model of a hybrid's correction to the bands, 3 runs: 1 to 2 s each on 4 vCPUs (AMD EPYC), summing to 4 s.", "HSE06+SOC single point with band energies, 2 runs (8 atoms, 32 k-points, light settings): 2.8 min (bands at 12 k-points) and 9.4 min (bands at 18 k-points) on 16 vCPUs (Intel Xeon).", "r²SCAN+SOC single point with band energies (8 atoms, 72 k-points, bands at 58 k-points): 23 s on 16 vCPUs (Intel Xeon).", "BoltzTraP2, band interpolation and Boltzmann transport, 3 runs (8 atoms, 24 bands): from 17 s (84 irreducible k-points) to 31 s (105 irreducible k-points) on 4 vCPUs (AMD EPYC), summing to 73 s.", "Together these used 3.7 vCPU-hours."]}}